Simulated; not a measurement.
{"formula": "Zr2Ru5ZnB2", "space_group": "P4/mbm", "property": "electric field gradients and quadrupole couplings", "method": {"name": "r²SCAN", "program": "dft", "known_error": "In our tests on 74 crystals, 83 quadrupole couplings of various elements lay typically 10% from the measured ones, and within 25% four times in five, though small ones can be far off."}, "notes": ["The gradients are for atoms at rest. Vzz is the tensor's principal value of largest size. A coupling is the size of eQVzz/h, for the isotope's tabulated quadrupole moment Q (Stone, IAEA, INDC(NDS)-0833, 2021). A site's number counts its element's sites in the structure's order."], "caution": "Some of these results are doubtful; see the notes after them.", "values": {"sites": {"Zr": {"Vzz_1e21_V_per_m2": 5.41, "asymmetry": 0.81, "isotope": "91Zr", "quadrupole_coupling_size_MHz": 23.0, "highest_NQR_line_MHz": 6.28}, "Ru1": {"Vzz_1e21_V_per_m2": -8.13, "asymmetry": 0.33, "isotope": "101Ru", "quadrupole_coupling_size_MHz": 90.4, "highest_NQR_line_MHz": 26.6}, "Ru2": {"Vzz_1e21_V_per_m2": 1.98, "asymmetry": 0.57, "isotope": "101Ru", "quadrupole_coupling_size_MHz": 22.1, "highest_NQR_line_MHz": 6.27}, "Zn": {"Vzz_1e21_V_per_m2": 0.99, "asymmetry": 0.0, "isotope": "67Zn", "quadrupole_coupling_size_MHz": 2.91, "highest_NQR_line_MHz": 0.873}, "B": {"Vzz_1e21_V_per_m2": 0.2, "asymmetry": 0.37, "Vzz_axis": "at right angles to c", "isotope": "11B", "quadrupole_coupling_size_MHz": 0.195, "highest_NQR_line_MHz": 0.099}}}, "structure": {"cell": {"a": 9.291, "c": 3.082}, "sites": [["Zr", "4g", 0.1752, 0.6752, 0], ["Ru", "2c", 0, 0.5, 0.5], ["Ru", "8j", 0.0718, 0.2153, 0.5], ["Zn", "2a", 0, 0, 0], ["B", "4g", 0.3747, 0.8747, 0]], "relaxed_in": "r²SCAN", "starting_structure": "a calculated one from the Alexandria database"}, "ground_state": {"method": "r²SCAN", "program": "dft", "energy_above_hull_meV_per_atom": 0, "magnetic_order": "none"}, "notes_on_the_results": {"notes": ["By Löwdin's projections, B's p orbital along the axis of Vzz holds 0.88 electrons, and the two across it 0.88 each on average. These counts move charge from anions to cations, so they compare only between sites with like neighbours, and to about 0.03 electron. In our tests an imbalance of under 0.2 electron followed the gradient poorly.", "At Zr, Ru1, Ru2 and Zn, a coarser mesh of k-points may change the gradient by up to a quarter, or by 0.04 × 10²¹ V/m² where it is small.", "Where the asymmetry is near 1, Vzz's sign and axis say little."]}, "run_times": {"this_property": ["r²SCAN single point with electric field gradients, 2 runs (20 atoms): 14 s (324 k-points) and 23 s (700 k-points) on 16 vCPUs (AMD EPYC).", "r²SCAN single point (20 atoms, 324 k-points): 23 s on 16 vCPUs (AMD EPYC).", "Together these used 16 vCPU-minutes."]}}